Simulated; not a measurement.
{"formula": "K3Tb2DySe6", "space_group": "C2/m", "property": "effective masses", "method": {"name": "r²SCAN+rVV10 without spin–orbit coupling or phonons, as the bare bands' conductivity masses, averaged over each edge's carriers at 300 K", "program": "Our DFT code and BoltzTraP2 26.3.1", "known_error": "We have no test with 4f electrons in the core, and in our tests against HSE06 with spin–orbit coupling, r²SCAN's mean masses were 8% off for the electrons of 12 semiconductors and 13% off for the holes of nine, which were mostly too light."}, "notes": ["A carrier's mass is the harmonic mean over directions.", "The distance to the next band is the least at one k-point, among the states within 0.1 eV of the edge.", "Real 4f levels, which are left out, can lie within the gap, and then take the place of a band edge.", "Coordinates of k are in the reciprocal axes of the conventional cell.", "The remaining notes are on the crystal's structure and ground state.", "Tb and Dy are calculated as trivalent, with their 4f electrons held in the core, so those moments and levels are left out. Their PAW files are pslibrary's, regenerated with an added f projector that was set by agreement with VASP.", "The gap in r²SCAN+rVV10 is usually too narrow, but the 4f levels that are left out, above all Pr's and Tb's, can really lie inside a wide gap, and make the real one narrower still."], "values": {"electron_mass_mₑ": 0.52, "electron_masses_by_direction_mₑ": {"along a": 0.45, "along b": 0.45, "normal to the ab plane": 0.71}, "electron_density_of_states_mass_mₑ": 1.3, "effective_density_of_conduction_states_at_300_K_per_cm3": 3.9e+19, "conduction_bottom_at": "zone-boundary point k = (0, 1, 0)", "distance_to_the_next_conduction_band_eV": 0.39, "hole_mass_mₑ": 0.69, "hole_masses_by_direction_mₑ": {"along b": 0.5, "along a": 0.5, "normal to the ab plane": 2.9}, "hole_density_of_states_mass_mₑ": 1.3, "effective_density_of_valence_states_at_300_K_per_cm3": 3.9e+19, "valence_top_at": "Γ", "distance_to_the_next_valence_band_eV": 0.0}, "structure": {"cell": {"a": 7.238, "b": 12.536, "c": 7.93, "beta": 107.72}, "sites": [["K", "2a", 0, 0, 0], ["K", "4g", 0, 0.333, 0], ["Tb", "4h", 0, 0.1666, 0.5], ["Dy", "2d", 0, 0.5, 0.5], ["Se", "4i", 0.2373, 0, 0.7082], ["Se", "8j", 0.2355, 0.3339, 0.7082]], "relaxed_in": "r²SCAN+rVV10", "starting_structure": "a calculated one from the Alexandria database"}, "ground_state": {"method": "r²SCAN+rVV10", "program": "our DFT code", "energy_above_hull_meV_per_atom": 0, "magnetic_order_without_4f_moments": "none"}, "notes_on_the_results": {"notes": ["Two bands meet at the valence top, to within 5 meV."]}, "run_times": {"this_property": ["Our DFT code, r²SCAN+rVV10 single point with band energies, 6 runs (12 atoms, 30 k-points): from 13 s (bands at 53 k-points) to 40 s (bands at 260 k-points) on 16 vCPUs (Intel Xeon), summing to 2.8 min.", "BoltzTraP2, band interpolation and Boltzmann transport (12 atoms, 6 bands, 775 irreducible k-points): 32 s on 4 vCPUs (AMD EPYC).", "Together these used 46 vCPU-minutes."]}}